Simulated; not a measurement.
{"formula": "TiRu3Ga2", "space_group": "P4/mmm", "property": "Mössbauer parameters", "of": {"nucleus": "99Ru"}, "method": {"name": "r²SCAN", "program": "dft", "known_error": "In our tests its isomer shifts missed 11 measured ones by 0.06 mm/s on average, of a range of 1.9."}, "notes": ["The parameters are for atoms at rest. Velocities are for the γ ray of 89.4 keV. The coupling is eQVzz, for the excited level's tabulated quadrupole moment Q of +231 mb (Stone, IAEA, INDC(NDS)-0833, 2021). A site's number counts its element's sites in the structure's order.", "The isomer shift is against Ru metal, from the density at the nucleus by a straight line that is fitted to the measured shifts of 11 sites. Four of those are complex ions, which we calculated in salts of our own choice. We haven't compared this nucleus's calculated couplings with measured ones."], "structure": {"cell": {"a": 3.043, "c": 8.937}, "sites": [["Ti", "1a", 0, 0, 0], ["Ru", "1d", 0.5, 0.5, 0.5], ["Ru", "2h", 0.5, 0.5, 0.169], ["Ga", "2g", 0, 0, 0.3351]], "relaxed_in": "r²SCAN", "starting_structure": "a calculated one from the Alexandria database"}, "values": {"sites": {"Ru1": {"isomer_shift_mm_per_s": -0.59, "quadrupole_coupling_mm_per_s": -0.12, "Vzz_1e21_V_per_m2": -1.49, "asymmetry": 0, "Vzz_axis": "along c"}, "Ru2": {"isomer_shift_mm_per_s": -0.3, "quadrupole_coupling_mm_per_s": -0.13, "Vzz_1e21_V_per_m2": -1.65, "asymmetry": 0, "Vzz_axis": "along c"}}, "mean_isomer_shift_mm_per_s": -0.39}, "ground_state": {"method": "r²SCAN", "program": "dft", "energy_above_hull_meV_per_atom": 34, "magnetic_order": "none"}, "notes_on_the_results": {"notes": ["At Ru1, a coarser mesh of k-points changes the quadrupole coupling by 0.01 mm/s.", "By Löwdin's projections, Ru1's d orbitals hold 7.52 electrons, and dxy + dx²−y² − (dxz + dyz)/2 − dz² is 0.00, with z along the axis of Vzz; Ru2's d orbitals hold 7.48 electrons, and dxy + dx²−y² − (dxz + dyz)/2 − dz² is −0.03, with z along the axis of Vzz. These counts move charge from anions to cations, so they compare only between sites with like neighbours, and to about 0.03 electron. A positive imbalance makes Vzz more positive, but uneven p orbitals, which aren't counted, often outweigh it."]}, "run_times": {"this_property": ["r²SCAN single point with electric field gradients (6 atoms, 4,704 k-points): 11 s on 16 vCPUs (AMD EPYC).", "r²SCAN single point with electric field gradients (6 atoms, 2,250 k-points): 20 s on 4 vCPUs (AMD EPYC).", "r²SCAN single point (6 atoms, 1,024 k-points): 12 s on 4 vCPUs (AMD EPYC).", "Together these used 5.1 vCPU-minutes."]}}